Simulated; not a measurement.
{"formula": "BaSnSi3O9", "space_group": "P-6c2", "property": "point defect", "of": {"defect": "Si on Sn's site"}, "method": {"name": "DD-RSH-CAM supercell at one k-point, with the atoms held where r²SCAN left them after a search in PBEsol, and corrected for its size", "program": "VASP 6.6.1, with our DFT code for the band gap and the permittivities, and pydefect 0.10.1 for the correction", "known_error": "This sort of defect wasn't checked systematically, but donors' levels deeper than 0.1 eV were 0.4 eV from measured ones on average, and anion vacancies' 0.2 eV."}, "notes": ["Charges from +2 to −2 were calculated, in a supercell of 84 atoms whose images lie 9.9 Å apart. There, at one mean-value k-point, away from Γ, VASP relaxed 14 defect structures with PBEsol, and then, with r²SCAN, the best at each charge that the defect held. A relaxation stops, often at its first step in the second functional, once it is predicted to gain under 4 meV more in the first or 8 meV in the second, and that gain is counted. One that runs out of steps may have up to 50 meV left. The size correction (after Kumagai and Oba) uses a static permittivity of 7.2 to 8.1 by axis.", "VASP then ran DD-RSH-CAM on three of the defect's structures and on the perfect cell, with the atoms held. Those are the states that were stable in r²SCAN or might become so, and the hybrid hasn't tested any other charge. The valence-band top is the perfect cell's highest level, moved by r²SCAN's step from its k-point to the true top, and the gap of 8.3 eV is DD-RSH-CAM's by our DFT code. These values leave out spin–orbit coupling, which hardly changes the ground state's gap. DD-RSH-CAM's share of exact exchange falls from 100% at short range to 36% at long range, which is the inverse of the crystal's electronic permittivity, and is half way between at 0.3 Å.", "An electron that might trap itself beside it wasn't sought. Only the nearest neighbours are listed, so longer bonds may be left out.", "In our tests on nine oxides of Zn, Cd or main-group metals, DD-RSH-CAM's gap was always wider than the measured one, by 0.7 eV on average. So this gap may be too wide, and levels may lie nearer one edge or both than is given.", "The remaining notes are on the crystal's structure and ground state.", "The gap in r²SCAN is typically 20 to 30% too narrow, by our tests."], "caution": "Some of these results are doubtful; see the notes after them.", "structure": {"cell": {"a": 6.753, "c": 9.888}, "sites": [["Ba", "2a", 0, 0, 0], ["Sn", "2c", "1/3", "2/3", 0], ["Si", "6k", 0.4479, 0.0503, 0.25], ["O", "6k", 0.4173, 0.2774, 0.25], ["O", "12l", 0.0873, 0.41, 0.1144]], "relaxed_in": "r²SCAN", "starting_structure": "a measured one from the Crystallography Open Database"}, "values": {"host_band_gap_eV": 8.32, "stable_charges": [1, 0], "transition_levels": [{"charges": "+1/0", "above_valence_band_eV": 2.17, "below_conduction_band_eV": 6.14}]}, "ground_state": {"method": "r²SCAN", "program": "our DFT code", "energy_above_hull_meV_per_atom": 0, "magnetic_order": "none"}, "notes_on_the_results": {"notes": ["As the Fermi level rises through the gap, the defect's charge goes from +1 to 0. (+1/0) lies 2.17 eV above the valence-band top and 6.14 eV below the conduction-band bottom. No negative state was found to be stable in the gap.", "Counting from the valence-band top, the study from r²SCAN's energies, in HSE06's gap of 5.8 eV, has (+1/0) at 1.11 eV. That puts (+1/0) 4.69 eV below HSE06's conduction-band bottom. That study's energy at a charge of +1 isn't plain r²SCAN's, whose self-interaction tends to spread a carrier. The trapped hole's energy is taken from its orbital, as calculated in the same structure without that carrier.", "At a charge of 0, it has 6 O at 1.81 Å, where Sn had 6 O at 2.04 Å. At a charge of +1, with one unpaired electron and 81% of the atoms' spin on one O, it has 6 O at 1.73 to 1.98 Å, where Sn had 6 O at 2.04 Å.", "At a charge of +1, DD-RSH-CAM leaves a force of 1.5 eV/Å, net of any in the perfect cell, on an atom, so that state might gain up to some tenths of an eV by relaxing. With self-interaction taken out, the study in r²SCAN traps a hole 1.11 eV from the valence-band top, at a charge of +1. Methods can differ by half an eV or more on such a carrier, even on one structure."]}, "run_times": {"this_property": ["Our DFT code, r²SCAN DFPT permittivity and Born charges with their ground state (28 atoms, 48 k-points, further k-points of its own for the field's response): 22 s on 16 vCPUs (Intel Xeon).", "Our DFT code, RPA@r²SCAN dielectric matrix at one q-point with its ground state (28 atoms, 4 k-points, 1,629 empty bands, 150 eV screening cutoff): 53 s on 16 vCPUs (AMD EPYC).", "Our DFT code, DD-RSH-CAM single point (28 atoms, 18 k-points): 62 s on 16 vCPUs (AMD EPYC).", "Our DFT code, DD-RSH-CAM's screened stand-in single point with band energies (28 atoms, 18 k-points, bands at 1 k-point): 2.2 min on 16 vCPUs (Intel Xeon).", "Our DFT code, r²SCAN single point (28 atoms, 48 k-points): 6 s on 16 vCPUs (AMD EPYC).", "Our DFT code, HSE06 single point with band energies (28 atoms, 18 k-points, bands at 1 k-point): 85 s on 16 vCPUs (AMD EPYC).", "Our DFT code, r²SCAN single point with band energies (28 atoms, 75 k-points, bands at 4 k-points): 21 s on 4 vCPUs (AMD EPYC).", "Our DFT code, r²SCAN DFPT Γ-point phonons, permittivity and Born charges with their ground state (28 atoms, 48 k-points, further k-points of its own for the field's response): 3.0 min on 4 vCPUs (AMD EPYC 9R45).", "pydefect, finite-size charge corrections, 19 runs: 2 to 5 s each on 4 vCPUs, summing to 65 s.", "Its runs, timed or not, include those on the perfect crystal, and the semilocal search for the defect's structures."]}}